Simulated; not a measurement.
{"fragment": "H", "formula": "H", "covered_by": "CH3*, 6 in the cell, or 3.8 a nm²", "face": "PtSi(011)", "about": "Part of a network of reactions for the thermal atomic layer deposition of PtSi on itself. The slab was cut from the crystal at rev-vdW-DF2's lattice (a = 5.657, b = 3.626, c = 5.967 Å), and is 8.2 Å thick, with its lowest 50% of atoms held and Si outermost. In rev-vdW-DF2 it had the lowest surface energy of 37 endings of 9 low-index faces that aren't polar, each in its smallest cell, at chemical potentials midway between those of the film's equilibria with its two neighbouring solids. In rev-vdW-DF2's tests of this slab with Cl, CO and an adatom, a finer k-mesh than the energies' moved an energy of adsorption by up to 0.02 eV (1.4%), and more held layers by 0.11 eV (9.7%), where the percentages are of those energies' mean size.", "method": "Plane-wave PAW DFT in our DFT code. rev-vdW-DF2 made the structures and vibrations, from starts that learned potentials proposed, and r²SCAN+rVV10, optB88-vdW and RPBE are single points on those structures. optB88-vdW is close kin to rev-vdW-DF2, so their agreement shows little. RPBE has no dispersion, so it binds large fragments too weakly, to the slab and to each other. A star marks what is adsorbed. Energies are electronic, with no zero-point energy unless they say so. PET-MAD ran with D3 dispersion. The slab is Pt48Si48, with its lowest 48 atoms held, in a cell of 1.58 nm² by 25 Å, with a dipole correction. Its k-mesh is 2×2 shifted for structures and 2×2 shifted for energies, which are extrapolated from a Gaussian smearing of 0.2 eV. Each energy had a search for lower electronic states. rev-vdW-DF2's also tested for a magnet, and the other methods have spin only where it found one. In a bond or a structure the slab's atoms are marked (s) and the layer's (l), and z is from the slab's highest atom under the layer alone. Atoms count as bonded within 1.22 times the sum of their covalent radii plus 0.1 Å, and hollows of different stacking aren't told apart. Wavenumbers are with the slab held still, so by the reduced mass the stretch of a bond to one of its atoms is too low, by up to about half where that atom is much the lighter. The layer is held still too, so the stretch of a heavy atom's bond to one of its light atoms can be several times too low. The layer's copies are spectators, and whatever the equation names is added to them. Every structure has that same count, which stay whole on the slab but are arranged anew, and its energy is taken against the layer alone, as its own search arranged it, which needn't be the lowest way. What is added can squeeze the spectators into the rest of a small cell, which can cost more than on a wide face at this coverage. Only a metal atom that is added, bare or in a complex, may bond to spectators, and not if one of its ligands is their like. Any other bond to one counts as another species, and so as another step. Whether such a layer would form, or last at a process's temperature, isn't tested here.", "the_layer_alone_in_rev-vdW-DF2": {"copies_by_their_bonds": {"C to 1 Si": 6}}, "known_errors": ["Against 9 binding energies of H, O and small molecules on Ru, Rh and Ir, derived from measurements, the mean absolute error was 0.33 eV (29% of the mean size) in rev-vdW-DF2, 0.49 (43%) in r²SCAN+rVV10, 0.33 (29%) in optB88-vdW and 0.29 (25%) in RPBE. In rev-vdW-DF2, all of them were too strong. RPBE's error is mostly that of NH₃ and two alkanes, which it binds too weakly or not at all. In rev-vdW-DF2, 7 differences between them of over 0.2 eV (0.61 on average) were 25% off, and 100% had the right sign. So rev-vdW-DF2 missed our pass mark (0.2 eV and 25%, with differences under 50% off and 85% right in sign). Trends between faces are barely tested. No measured case had a halogen, a precursor or a large ligand, or was on Mo or a compound.", "That check is of clean faces. Among spectators only two values were checked, water's binding among O on Ru and CO's barrier to burning among O on Rh (with 0.44 of a layer, against the measured 0.5), and the mean absolute error was 0.18 eV (20% of the mean size) in rev-vdW-DF2, 0.33 (37%) in r²SCAN+rVV10, 0.18 (21%) in optB88-vdW and 0.27 (30%) in RPBE. These are too few for a pass.", "A lower arrangement may exist. A fragment that is no step's reactant has seldom had such a start.", "Of 161 random states and tops on covered faces, a search twice as long from another seed found one lower by over 0.1 eV for 29 (18%), by 1.12 eV at most, and only a higher one for 25. It found one for 1 of the 2 that had none.", "In 14 random cases with no spin in the narrower cells, VASP's r²SCAN+rVV10 gave the saddles' heights over their two ends within 0.008 eV of this program's on average (1.0% of their mean size), and 0.04 eV at worst."], "search": "The learned potential PET-MAD relaxed 60 starts, and then 32 changes to the lowest. Some were set aside, as a spectator rose out of contact with the slab (3 starts). Another learned potential relaxed the lowest again. DFT relaxed 4 of the proposed structures.", "reaction": "0.5 H2(g) → H*", "its_energy_eV": {"covered": {"rev-vdW-DF2": -0.63, "r²SCAN+rVV10": -0.8, "optB88-vdW": -0.62, "RPBE": -0.58, "range": "0.22 eV, 33% of their mean size (0.18 eV without RPBE)", "signs": "agree"}, "clean": {"rev-vdW-DF2": -0.64, "r²SCAN+rVV10": -0.82, "optB88-vdW": -0.64, "RPBE": -0.59}}, "rise_from_the_clean_face_eV": {"rev-vdW-DF2": 0.01, "r²SCAN+rVV10": 0.01, "optB88-vdW": 0.01, "RPBE": 0.01, "range": "0.00 eV, of values near zero (0.00 eV without RPBE)", "signs": "too near zero to tell"}, "in_rev-vdW-DF2": {"bonded": "H to 1 Si", "bonded_on_the_clean_face": "H to 1 Si", "bonds_to_the_slab_Å": {"H1–Si(s)": [1.5]}, "bader_charge_e": -0.63, "work_function_eV": {"the_layer_alone": 4.23, "with_it": 4.21}, "wavenumbers_cm-1": "524 607 2040", "to_the_nearest_spectators_Å": ["H1–H(l) 2.87", "H1–H(l) 2.88", "H1–H(l) 4.41"], "structure_Å": "H1 0.00 0.00 1.42; Si(s) -0.24 0.18 -0.05; H(l) -2.28 -1.53 2.27; H(l) 0.42 2.72 2.27; H(l) 4.33 0.51 2.05"}, "run_times": ["a search for a fragment's layers with the learned potential PET-MAD (176 atoms): 6,573 s on 16 vCPUs (AMD EPYC).", "anneals by molecular dynamics, and relaxations with a learned potential, and not DFT (120 atoms): 118 s on one shared H100.", "relaxations with a learned potential, and not DFT, 2 runs (120 to 121 atoms): 1 s each on one shared H100.", "rev-vdW-DF2 relaxation of a slab in our DFT code, 8 runs (120 to 121 atoms): 216 to 503 s each on 16 vCPUs (AMD EPYC, Intel Xeon).", "rev-vdW-DF2 single point on a slab in our DFT code, with a search for lower electronic states, 3 runs (120 to 121 atoms): 105 to 474 s each on 16 vCPUs (AMD EPYC, Intel Xeon).", "a search for a fragment's poses with the learned potential PET-MAD (97 atoms): 71 s on 16 vCPUs (AMD EPYC).", "a search for a fragment's poses among spectators with the learned potential PET-MAD (121 atoms): 228 s on 16 vCPUs (Intel Xeon).", "r²SCAN+rVV10 single point on a slab in our DFT code, with a search for lower electronic states, 2 runs (120 to 121 atoms): 239 to 400 s each on 16 vCPUs (AMD EPYC, Intel Xeon).", "optB88-vdW single point on a slab in our DFT code, with a search for lower electronic states, 2 runs (120 to 121 atoms): 70 to 97 s each on 16 vCPUs (AMD EPYC).", "RPBE single point on a slab in our DFT code, with a search for lower electronic states, 2 runs (120 to 121 atoms): 38 to 45 s each on 16 vCPUs (AMD EPYC).", "rev-vdW-DF2 force constants of an adsorbate by finite differences in our DFT code (121 atoms): 99 s on 16 vCPUs (AMD EPYC)."]}